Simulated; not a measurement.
{"material": "amorphous SiO₂/largely crystalline HfO₂ with an oxide layer of 75% Rb and 25% Ge", "family": "dipole layers between amorphous silica and largely crystalline hafnia", "design": {"dopant": "Rb", "codopant": "Ge", "share": 25}, "added_cations_1e14_per_cm2": {"Ge": 1.81, "Rb": 5.44}, "method": "Learned potentials made this structure. NEP89 quenched the two films, and PET-MAD relaxed them, and then, with every mass set to 25 u, melted the middle of the stack at 5000 K, held it at 3200 K for 4.5 ps, cooled it to 1400 K in 9 ps and then to 100 K, and relaxed it. r²SCAN at 500 eV (PAW, Γ point, dipole correction) then relaxed it for up to 12 steps, towards 0.12 eV/Å. Atoms tagged 0 stayed where the potentials put them, and those tagged 2 moved as one body. The undoped stacks' and crystalline oxides' values were calculated beforehand in the DFT code, with the same PAW files. A threshold shift is the vacuum step of a blank, which is the same stack with a layer of HfO₂, less this stack's.", "check_against_measurements": "This method missed its check: for six elements, differences between mean shifts were 0.32 V off, where 0.25 was allowed and predicting no change gives 0.44. That supports a large change's direction, and not its size. The other quantities are unchecked. No measured shift was compared for Ge. No measured shift was compared for Rb.", "limits": "There is no silicon channel, gate metal or fixed charge, and the layer was put at the interface by hand. The potentials have no explicit long-range electrostatics. PET-MAD's energies favour large dipoles more than r²SCAN's do, so it probably exaggerates differences between layers. The slab's free faces can set its gap. The melt's height is fixed by an assumed volume for each oxide, which the added thickness mostly repeats.", "note": "This is one small glass. Its step scatters from glass to glass by 0.6 to 1.2 V, depending on the layer, so only the mean of many is a prediction. A state's shares are as the DFT code divides it among the atoms, and another division would give other shares.", "zero_of_the_shifts": "The blank only adds HfO₂ to HfO₂, which should shift nothing, yet its vacuum step lies 0.26 ± 0.05 V from that of the stack with no layer, for an unknown cause. So the zero of these shifts is unsure by about that much, and those from the blank were mostly more negative than the measured ones.", "threshold_shift_of_all_cells_V": {"mean": -1.638, "standard_error": 0.102, "cells": 123, "mean_from_the_stack_with_no_layer": -1.373}, "r2SCAN": {"vacuum_step_hafnia_less_silica_eV": -0.17, "slab_gap_eV": 3.931, "highest_filled_state_shares": {"O": 0.95, "Si": 0.0, "Hf": 0.01, "Ge": 0.02, "Rb": 0.01}, "lowest_empty_state_shares": {"O": 0.67, "Si": 0.21, "Hf": 0.02, "Ge": 0.03, "Rb": 0.06}, "threshold_shift_V": -1.415, "largest_force_left_eV_per_angstrom": 0.099, "dopants": {"Ge": {"effective_coordination_number": 3.85, "oxygen_bond_angstrom": 1.755, "share_of_its_oxygens_on_Si": 0.25, "share_of_its_oxygens_on_Hf": 0.62}, "Rb": {"effective_coordination_number": 5.83, "oxygen_bond_angstrom": 2.929, "share_of_its_oxygens_on_Si": 0.57, "share_of_its_oxygens_on_Hf": 0.46}}, "Si_O_Si_bridges": 45, "oxygens_on_one_Si": 6, "O_O_bonds": 0}, "structure_from_the_learned_potentials": {"cell_angstrom": [10.5, 10.5, 29.0], "elements": "O O Si O O O O Si O O O Si O O O Si O Si Si O O O O O O O Si O Si Si O O O Si O O Si O Si O Si O O O O Si O O Si O Si O O O O Si O O Si O O Si Si O O Si Si O Si Si O O O Hf O Hf O Hf Hf Hf Hf Hf O O O O O Hf O O O O O O O Hf O Hf O Hf O Hf O O Hf O Hf O Hf O O O Hf O O O O Hf O O O O O Hf O Hf Hf O O O Hf O Hf O O O O Hf O Hf O O O O Ge O Rb O Rb Rb O O Rb Ge Rb O Rb O O", "tags": "011101100111100111110100110110010101000001100110000011000111101100001101111222121222221211121211222122211122121111222122121211211211111122222121111111111111111", "positions_angstrom": [[8.967, 6.445, 8.079], [9.022, 0.827, 13.2], [1.852, 3.054, 11.791], [5.057, 6.611, 9.727], [9.405, 0.626, 7.965], [8.439, 7.098, 12.704], [9.476, 4.965, 10.248], [9.169, 3.607, 6.21], [5.308, 5.463, 5.252], [3.178, 2.15, 11.941], [4.694, 1.256, 14.032], [7.333, 6.733, 11.557], [3.375, 7.667, 11.366], [7.286, 8.563, 7.843], [1.901, 3.538, 7.492], [9.596, 1.52, 11.926], [1.605, 0.353, 15.346], [2.041, 4.342, 8.887], [8.922, 0.026, 9.37], [2.779, 9.63, 9.677], [4.008, 9.13, 7.332], [3.623, 4.696, 8.997], [6.119, 5.39, 7.684], [0.86, 5.498, 8.753], [7.309, 0.348, 9.589], [7.276, 5.082, 11.493], [3.455, 10.267, 8.328], [9.407, 4.663, 12.895], [3.716, 9.176, 10.924], [6.698, 5.622, 6.132], [3.082, 10.198, 5.17], [9.77, 0.557, 10.616], [2.336, 0.606, 7.504], [4.233, 1.085, 12.473], [7.866, 4.524, 5.785], [0.56, 2.188, 12.182], [9.377, 0.523, 6.338], [7.292, 7.122, 5.777], [1.704, 3.716, 5.89], [3.676, 7.601, 5.036], [1.979, 0.696, 5.909], [3.554, 10.101, 12.26], [5.872, 7.178, 12.079], [3.804, 6.419, 7.216], [4.608, 0.813, 8.85], [3.481, 4.948, 13.323], [8.602, 2.724, 11.328], [8.884, 2.026, 5.886], [8.414, 7.812, 8.754], [9.402, 3.874, 7.796], [4.685, 5.792, 8.407], [0.396, 0.261, 5.761], [1.702, 3.515, 10.239], [2.048, 4.232, 12.891], [2.661, 4.949, 5.327], [9.754, 5.168, 8.7], [0.123, 4.007, 5.528], [7.606, 5.502, 14.737], [8.712, 4.306, 11.463], [4.229, 5.107, 11.837], [7.715, 7.354, 10.148], [7.172, 8.71, 6.209], [8.852, 5.918, 13.787], [5.253, 9.354, 10.398], [8.358, 9.813, 5.84], [4.127, 9.036, 5.715], [3.829, 6.07, 5.634], [2.122, 2.226, 5.333], [4.576, 6.567, 11.282], [5.743, 0.366, 10.009], [5.762, 9.239, 5.543], [9.413, 8.965, 9.235], [8.312, 1.698, 18.324], [7.034, 3.16, 17.883], [2.224, 4.451, 18.331], [3.792, 9.428, 22.429], [0.29, 5.547, 23.909], [2.039, 1.592, 23.532], [3.796, 8.338, 18.593], [7.287, 4.184, 22.439], [5.615, 5.811, 19.79], [2.04, 6.844, 23.537], [9.03, 5.594, 21.957], [7.292, 7.992, 23.964], [9.028, 0.344, 21.946], [0.29, 7.99, 23.959], [3.726, 9.647, 20.284], [0.289, 4.181, 22.434], [7.191, 10.014, 20.233], [3.526, 2.535, 16.651], [5.752, 2.236, 19.094], [5.543, 8.314, 22.148], [7.56, 7.956, 16.666], [2.039, 5.593, 21.953], [9.721, 6.669, 18.026], [0.291, 8.292, 18.651], [7.287, 2.739, 23.961], [7.289, 9.43, 22.429], [9.036, 3.068, 22.145], [9.136, 5.582, 19.79], [9.039, 8.314, 22.145], [0.288, 9.429, 22.43], [7.284, 0.297, 23.903], [0.229, 4.435, 20.302], [7.103, 8.547, 18.551], [0.274, 9.656, 20.324], [9.035, 1.594, 23.531], [5.538, 3.068, 22.147], [1.843, 0.548, 19.903], [5.541, 5.596, 21.955], [3.448, 1.656, 19.62], [5.473, 7.268, 18.27], [8.536, 6.294, 16.452], [5.433, 4.58, 18.145], [3.791, 0.294, 23.902], [2.041, 3.065, 22.142], [0.29, 2.737, 23.954], [9.109, 0.524, 19.73], [5.537, 0.345, 21.943], [3.79, 7.989, 23.959], [7.339, 4.443, 20.24], [2.04, 8.314, 22.145], [0.236, 6.943, 20.212], [5.541, 6.843, 23.542], [5.456, 9.799, 18.296], [3.851, 3.35, 18.567], [5.538, 1.59, 23.532], [9.017, 9.463, 18.457], [3.893, 4.382, 20.347], [0.282, 0.297, 23.902], [5.304, 0.506, 19.865], [2.051, 7.266, 18.458], [1.994, 5.754, 19.864], [0.293, 1.614, 19.466], [1.948, 9.906, 18.26], [7.458, 7.014, 19.806], [7.286, 5.547, 23.919], [9.038, 6.845, 23.541], [3.786, 2.737, 23.961], [3.79, 4.181, 22.436], [2.037, 0.342, 21.949], [3.836, 6.859, 20.087], [3.79, 5.547, 23.911], [3.405, 8.646, 16.543], [1.927, 9.584, 16.407], [3.353, 6.346, 13.989], [0.67, 9.134, 13.144], [5.514, 1.198, 11.42], [5.355, 7.962, 14.807], [1.843, 6.047, 16.061], [0.492, 8.573, 16.566], [4.37, 3.902, 14.248], [8.848, 10.413, 15.74], [4.616, 2.533, 15.33], [0.649, 2.601, 16.754], [8.347, 4.673, 17.678], [7.017, 2.884, 13.522], [6.225, 2.577, 16.095], [9.891, 6.452, 14.897]]}, "structure_after_r2SCAN": {"cell_angstrom": [10.5, 10.5, 29.0], "elements": "O O Si O O O O Si O O O Si O O O Si O Si Si O O O O O O O Si O Si Si O O O Si O O Si O Si O Si O O O O Si O O Si O Si O O O O Si O O Si O O Si Si O O Si Si O Si Si O O O Hf O Hf O Hf Hf Hf Hf Hf O O O O O Hf O O O O O O O Hf O Hf O Hf O Hf O O Hf O Hf O Hf O O O Hf O O O O Hf O O O O O Hf O Hf Hf O O O Hf O Hf O O O O Hf O Hf O O O O Ge O Rb O Rb Rb O O Rb Ge Rb O Rb O O", "tags": "011101100111100111110100110110010101000001100110000011000111101100001101111222121222221211121211222122211122121111222122121211211211111122222121111111111111111", "positions_angstrom": [[8.967, 6.445, 8.079], [8.81, 0.828, 13.142], [1.697, 3.046, 11.74], [5.042, 6.618, 9.719], [9.405, 0.626, 7.965], [8.367, 7.057, 12.69], [9.451, 4.92, 10.244], [9.169, 3.607, 6.21], [5.308, 5.463, 5.252], [2.987, 2.094, 11.896], [4.446, 1.278, 14.023], [7.26, 6.748, 11.528], [3.313, 7.657, 11.308], [7.286, 8.563, 7.843], [1.901, 3.538, 7.492], [9.423, 1.54, 11.897], [0.921, 0.286, 15.3], [2.032, 4.337, 8.885], [8.888, 0.02, 9.36], [2.746, 9.631, 9.651], [4.008, 9.13, 7.332], [3.614, 4.696, 8.993], [6.119, 5.39, 7.684], [0.86, 5.498, 8.753], [7.27, 0.327, 9.603], [7.172, 5.109, 11.361], [3.455, 10.267, 8.328], [9.195, 4.597, 12.889], [3.659, 9.169, 10.909], [6.698, 5.622, 6.132], [3.082, 10.198, 5.17], [9.705, 0.553, 10.62], [2.336, 0.606, 7.504], [4.079, 1.088, 12.452], [7.866, 4.524, 5.785], [0.363, 2.258, 12.141], [9.377, 0.523, 6.338], [7.292, 7.122, 5.777], [1.704, 3.716, 5.89], [3.676, 7.601, 5.036], [1.979, 0.696, 5.909], [3.462, 10.076, 12.246], [5.805, 7.2, 12.069], [3.804, 6.419, 7.216], [4.608, 0.813, 8.85], [3.3, 4.995, 13.254], [8.41, 2.707, 11.263], [8.884, 2.026, 5.886], [8.414, 7.812, 8.754], [9.402, 3.874, 7.796], [4.685, 5.792, 8.407], [0.396, 0.261, 5.761], [1.634, 3.462, 10.174], [1.892, 4.274, 12.766], [2.661, 4.949, 5.327], [9.754, 5.168, 8.7], [0.123, 4.007, 5.528], [7.181, 5.444, 14.508], [8.577, 4.287, 11.411], [4.141, 5.125, 11.815], [7.696, 7.411, 10.15], [7.172, 8.71, 6.209], [8.576, 5.825, 13.783], [5.205, 9.358, 10.416], [8.358, 9.813, 5.84], [4.127, 9.036, 5.715], [3.829, 6.07, 5.634], [2.122, 2.226, 5.333], [4.522, 6.572, 11.269], [5.705, 0.366, 10.036], [5.762, 9.239, 5.543], [9.419, 8.968, 9.208], [7.531, 1.602, 18.389], [6.354, 3.146, 18.082], [1.457, 4.334, 18.226], [2.993, 9.32, 22.353], [-0.509, 5.438, 23.833], [1.24, 1.483, 23.456], [3.007, 8.241, 18.53], [6.488, 4.076, 22.363], [4.81, 5.74, 19.722], [1.241, 6.735, 23.461], [8.231, 5.486, 21.881], [6.493, 7.883, 23.888], [8.228, 0.235, 21.87], [-0.509, 7.881, 23.883], [2.949, 9.55, 20.209], [-0.51, 4.072, 22.358], [6.402, 9.866, 20.162], [2.966, 2.579, 16.467], [4.944, 2.158, 19.101], [4.743, 8.205, 22.072], [6.807, 7.805, 16.572], [1.24, 5.485, 21.877], [8.921, 6.638, 17.975], [-0.46, 8.201, 18.569], [6.488, 2.63, 23.885], [6.49, 9.322, 22.353], [8.237, 2.959, 22.069], [8.385, 5.516, 19.71], [8.24, 8.205, 22.069], [-0.511, 9.32, 22.354], [6.485, 0.188, 23.827], [-0.555, 4.333, 20.216], [6.336, 8.424, 18.457], [-0.498, 9.534, 20.25], [8.236, 1.485, 23.455], [4.739, 2.959, 22.071], [1.062, 0.447, 19.84], [4.742, 5.487, 21.879], [2.645, 1.506, 19.381], [4.684, 7.179, 18.211], [7.842, 6.164, 16.378], [4.672, 4.512, 18.096], [2.992, 0.186, 23.826], [1.242, 2.956, 22.066], [-0.509, 2.629, 23.878], [8.335, 0.371, 19.696], [4.738, 0.236, 21.867], [2.991, 7.88, 23.883], [6.568, 4.292, 20.093], [1.241, 8.206, 22.069], [-0.526, 6.847, 20.139], [4.742, 6.734, 23.466], [4.704, 9.701, 18.197], [3.102, 3.251, 18.461], [4.738, 1.481, 23.456], [8.242, 9.361, 18.367], [3.081, 4.273, 20.259], [-0.518, 0.188, 23.826], [4.527, 0.386, 19.774], [1.282, 7.135, 18.365], [1.216, 5.624, 19.773], [-0.492, 1.485, 19.41], [1.187, 9.779, 18.206], [6.666, 6.895, 19.736], [6.487, 5.439, 23.843], [8.239, 6.736, 23.465], [2.987, 2.628, 23.885], [2.991, 4.072, 22.36], [1.238, 0.233, 21.873], [3.044, 6.772, 20.025], [2.99, 5.438, 23.835], [2.661, 8.555, 16.469], [1.185, 9.5, 16.354], [3.089, 6.4, 13.888], [0.38, 9.114, 13.012], [5.396, 1.204, 11.433], [4.698, 8.337, 14.714], [1.489, 5.924, 15.935], [-0.261, 8.507, 16.484], [4.139, 3.931, 14.181], [8.239, 10.257, 15.61], [4.23, 2.589, 15.31], [-0.119, 2.563, 16.724], [7.693, 4.581, 17.615], [6.832, 2.824, 13.596], [5.759, 2.596, 16.16], [9.456, 6.24, 15.053]]}, "run_times": ["melt and quench of 2 cells with the learned potential PET-MAD, 64 runs (159 atoms): 2,054 to 6,371 s each on 4 vCPUs (AMD EPYC, Intel Xeon).", "r²SCAN relaxation, 125 runs (159 atoms): 105 to 773 s each on 16 vCPUs (AMD EPYC, Intel Xeon).", "HSE06 single point, 4 runs (159 atoms): 440 to 1,208 s each on 16 vCPUs (AMD EPYC, Intel Xeon)."]}